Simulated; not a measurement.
{"step": "CH3C(CH)O* → CH3C(C)O* + H*", "face": "Co(0001)", "about": "Part of a network of reactions for the thermal atomic layer deposition of Co on itself. The slab was cut from the crystal at rev-vdW-DF2's lattice (a = 2.478, c = 4.003 Å), and is 6.0 Å thick, with its lowest 50% of atoms held. It's a magnet in rev-vdW-DF2, with up to 1.7 μB on an atom, and the learned potentials that proposed its structures take no spin. In rev-vdW-DF2's tests of this slab with Cl, CO and an adatom, a finer k-mesh than the energies' moved an energy of adsorption by up to 0.02 eV (1.2%), a wider cell (where the site was the same) by 0.01 eV (0.7%), and more held layers by 0.02 eV (0.9%), where the percentages are of those energies' mean size. r²SCAN+rVV10 makes the clean slab a stronger magnet than rev-vdW-DF2 does (1.80 μB an atom against 1.67), and can stand apart on it: counted from CH₄ and H₂, it puts a C atom 0.67 eV higher, against at most 0.13 on the pure metals without spin.", "method": "Plane-wave PAW DFT in our DFT code. rev-vdW-DF2 made the structures and vibrations, from starts that learned potentials proposed, and r²SCAN+rVV10, optB88-vdW and RPBE are single points on those structures. optB88-vdW is close kin to rev-vdW-DF2, so their agreement shows little, and RPBE has no dispersion, so it binds large fragments too weakly. A star marks what is adsorbed. Each fragment is alone in its cell on a clean face, where a film that grows is crowded and rough. Energies are electronic, with no zero-point energy unless they say so. The slab is Co64, with its lowest 32 atoms held, in a cell of 0.85 nm² by 22.5 Å, with a dipole correction. Its k-mesh is 2×2 shifted for structures and 3×3 shifted for energies, which are extrapolated from a Gaussian smearing of 0.2 eV. Each energy had a search for lower electronic states. rev-vdW-DF2's also tested for a magnet, and the other methods have spin only where it found one. Wavenumbers are with the slab held still, so by the reduced mass the stretch of a bond to one of its atoms is too low, by up to about half where that atom is much the lighter. Reactants and products are each at their lowest found, and apart, from runs that aren't among those timed here. Atoms count as bonded within 1.22 times the sum of their covalent radii plus 0.1 Å, and hollows of different stacking aren't told apart.", "search": "The learned potential PET-MAD began 18 scans and 40 guesses with the bonds half made, and refined the lowest, which it also tried at 24 other places. Another learned potential climbed from 32 copies of the lowest tops. DFT tried 4 of the lowest paths, and a lower one may exist. Moves between sites and conformers are taken to be faster than the step. One calculator jumped between all these structures, which is the likely cause of any warning on its trajectory's energy.", "known_errors": ["Against 15 barriers of small molecules on Ru, Rh, Ir and NiAl, derived from measurements (three are those of functionals that match molecular beams, one of them RPBE), the mean absolute error was 0.41 eV (46% of the mean size) in rev-vdW-DF2, 0.50 (55%) in r²SCAN+rVV10, 0.35 (39%) in optB88-vdW and 0.16 (18%) in RPBE. On average rev-vdW-DF2 put the 7 from the gas 0.56 eV (77%) too low, the 5 splittings on the surface 0.29 eV (31%) too low and the 3 recombinations 0.28 eV (22%) too high. In rev-vdW-DF2, 29 differences between them of over 0.2 eV (0.87 on average) were 58% off, and 86% had the right sign. So rev-vdW-DF2 missed our pass mark (0.2 eV and 25%, with differences under 50% off and 85% right in sign). RPBE met it. Trends between faces are barely tested. No measured case had a halogen, a precursor or a large ligand, or was on Mo or a silicide.", "A random 162 steps were searched again on PET-MAD alone, about three times as hard and from another seed. In rev-vdW-DF2 its top was over 0.1 eV lower (about 14% of a typical barrier) in 24, and that much higher in 11. Only 10 of the lower ones were converged saddles that lead to the products, and those were at most 0.5 eV lower.", "As a test of the program alone, VASP made r²SCAN+rVV10 single points on the same structures for 1099 steps of smaller fragments without spin. Its barriers differed from our DFT code's by a mean 0.004 eV (0.6% of their mean size), and by at most 0.03."], "outcome": "The top is a saddle that was converged on DFT's forces, with a negative curvature along its mode. DFT relaxations from its two sides gave the structures before and after it. Those could stop at 0.05 eV/Å, so either may be a shelf and no true minimum.", "top_above_the_reactants_eV": {"rev-vdW-DF2": 0.66, "r²SCAN+rVV10": 1.18, "optB88-vdW": 0.69, "RPBE": 0.64, "range": "0.54 eV, 68% of their mean size (0.52 eV without RPBE)"}, "reaction_energy_eV": {"rev-vdW-DF2": 0.13, "r²SCAN+rVV10": 0.64, "optB88-vdW": 0.15, "RPBE": 0.12, "range": "0.52 eV, 200% of their mean size (0.51 eV without RPBE)", "signs": "agree"}, "rates": {"about": "By transition-state theory, at kT/h over the highest in free energy of the top and the two sides, with no tunnelling, diffusion or count of equivalent paths. Where two fragments meet, a constant is per site, and is to be multiplied by both coverages. The adsorbate's atoms vibrate harmonically on a rigid slab, with imaginary modes and those under 50 cm⁻¹ raised to that, which understates the entropy of what is loosely bound.", "°C": [200, 300, 400], "forward": {"rev-vdW-DF2_zero_point_change_to_the_top_eV": -0.14, "rev-vdW-DF2_prefactor_over_the_top_at_300_°C_per_s": "3.3e+13", "log10_rate_constant_per_s": {"rev-vdW-DF2": [7.9, 8.9, 9.7], "r²SCAN+rVV10": [2.3, 4.3, 5.8], "optB88-vdW": [7.6, 8.7, 9.5], "RPBE": [8.1, 9.1, 9.9], "range": [5.8, 4.8, 4.1], "range_without_RPBE": [5.6, 4.6, 3.9]}}, "backward": {"rev-vdW-DF2_zero_point_change_to_the_top_eV": -0.04, "rev-vdW-DF2_prefactor_over_the_top_at_300_°C_per_s": "1.9e+13", "log10_rate_constant_per_s": {"rev-vdW-DF2": [7.9, 8.9, 9.6], "r²SCAN+rVV10": [7.8, 8.8, 9.5], "optB88-vdW": [7.9, 8.9, 9.6], "RPBE": [8.0, 9.0, 9.7], "range": [0.2, 0.2, 0.2], "range_without_RPBE": [0.1, 0.1, 0.1]}}}, "in_rev-vdW-DF2": {"apart": {"CH3C(CH)O*": "C to 3 Co; C to 1 Co; O to 2 Co", "CH3C(C)O*": "C to 3 Co; C to 1 Co; O to 1 Co", "H*": "H to 3 Co"}, "along_the_path": {"before": {"eV_against_the_top_on_the_structures_mesh": -0.66, "parting_C1–H2_Å": 1.12, "bonded": "C to 3 Co; C to 1 Co; O to 2 Co"}, "top": {"eV_against_the_top_on_the_structures_mesh": 0.0, "parting_C1–H2_Å": 1.7, "bonded": "C to 3 Co; H to 1 Co; O to 1 Co"}, "after": {"eV_against_the_top_on_the_structures_mesh": -0.55, "parting_C1–H2_Å": 2.97, "bonded": "C to 3 Co; H to 3 Co; O to 1 Co"}}, "at_the_top": {"bonds_to_the_slab_Å": {"C1–Co(s)": [1.84, 1.88, 1.93], "H2–Co(s)": [1.51], "O8–Co(s)": [1.98]}, "own_bonds_Å": {"C1–C3": 1.43, "C3–C4": 1.5, "C4–H5": 1.1, "C4–H6": 1.1, "C4–H7": 1.1, "C3–O8": 1.3}, "bader_charge_e": -0.82, "bader_charges_e": {"C1": -0.52, "H2": -0.07, "C3": 0.71, "C4": 0.02, "H5": 0.03, "H6": 0.04, "H7": 0.04, "O8": -1.07}, "work_function_eV": {"clean": 5.21, "with_it": 4.65}, "d_band_centre_of_the_bonded_atoms_when_clean_eV": -1.39, "moment_of_the_cell_μB": {"clean": 106.89, "with_it": 104.93}, "largest_move_of_a_slab_atom_Å": 0.21, "wavenumbers_cm-1": "739i 44 110 114 172 253 273 311 376 507 545 627 901 978 986 1240 1300 1341 1414 1425 1852 2945 3007 3049", "structure_Å": "C1 0.00 0.00 1.19; H2 0.18 1.63 1.64; C3 0.48 -0.88 2.21; C4 1.13 -0.42 3.48; H5 1.36 0.65 3.46; H6 2.04 -1.00 3.67; H7 0.44 -0.61 4.32; O8 0.30 -2.16 2.06; Co(s) -1.28 -0.65 -0.03; Co(s) 1.34 -0.65 -0.04; Co(s) 0.04 1.51 0.14; Co(s) 0.02 -2.78 0.21"}}, "run_times": ["a search for a fragment's poses with the learned potential PET-MAD (72 atoms): 375 s on 16 vCPUs (AMD EPYC).", "a search for a step's saddles with the learned potential PET-MAD (72 atoms): 521 s on 16 vCPUs (Intel Xeon).", "rev-vdW-DF2 search for a saddle and its ends in our DFT code, with the learned potential PET-MAD choosing the steps, 2 runs (72 atoms): 573 to 2,363 s each on 16 vCPUs (AMD EPYC, Intel Xeon).", "rev-vdW-DF2 relaxation of a slab in our DFT code (64 atoms): 82 s on 16 vCPUs (Intel Xeon).", "rev-vdW-DF2 single point on a slab in our DFT code, with a search for lower electronic states, 3 runs (64 to 72 atoms): 138 to 792 s each on 16 vCPUs (Intel Xeon).", "r²SCAN+rVV10 single point on a slab in our DFT code, with a search for lower electronic states, 2 runs (64 to 72 atoms): 241 to 373 s each on 16 vCPUs (AMD EPYC).", "optB88-vdW single point on a slab in our DFT code, with a search for lower electronic states, 2 runs (64 to 72 atoms): 277 to 281 s each on 16 vCPUs (Intel Xeon).", "RPBE single point on a slab in our DFT code, with a search for lower electronic states, 2 runs (64 to 72 atoms): 124 to 507 s each on 16 vCPUs (AMD EPYC, Intel Xeon).", "searches for saddles and their ends with a learned potential, and not DFT (72 atoms): 18 s on one shared H100.", "rev-vdW-DF2 force constants of an adsorbate by finite differences in our DFT code, 2 runs (72 atoms): 427 to 456 s each on 16 vCPUs (AMD EPYC)."]}